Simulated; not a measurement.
{"series": "Permittivity and gap: anatase TiO₂ with n times 1 Al for Ti and 1 interstitial Li, in the lowest arrangement found, stress-free", "what_changes": "the share", "about": "These values are gathered from the members' own records, and the series may have further members that aren't given here. A pair of members is compared in the methods that have both. The methods disagree on it if two put it in opposite orders, each by more than any stated margin, and it's otherwise too close to tell if one is within that margin. Signs are counted likewise. A percentage is null where the mean size is within the margin. Agreement between methods doesn't show that they're right.", "quantities": [{"quantity": "1000 over the mean static permittivity", "methods_and_checks": [{"for": ["n = 0"], "about": "DFT in VASP at 0 K, in small ordered cells, from structures that the learned potential PET-MAD proposed. Each functional has its own relaxations. A ferroelectric cell's permittivity is that of one frozen domain. So a dopant or strain that makes it more polar can lower it here, and yet raise it at room temperature, by bringing the Curie point nearer. No such permittivity has a check against measurements. Of the checks against measurements that bear on such cells, r²SCAN+rVV10 passed 1 and missed 2, as the members' records say."}, {"for": ["n = 1 in 16 formula units, Ti₁₅AlLiO₃₂", "n = 1 in 8 formula units, Ti₇AlLiO₁₆", "n = 2 in 8 formula units, Ti₆Al₂Li₂O₁₆"], "about": "DFT in VASP at 0 K, in small ordered cells, from structures that the learned potential PET-MAD proposed. Each functional has its own relaxations. A ferroelectric cell's permittivity is that of one frozen domain. So a dopant or strain that makes it more polar can lower it here, and yet raise it at room temperature, by bringing the Curie point nearer. No such permittivity has a check against measurements. Of the checks against measurements that bear on such cells, r²SCAN+rVV10 passed 1 and missed 3, as the members' records say. It missed the check of changes with doping and alloying. A doped cell is one arrangement in one shape of cell, either of which can decide the sign of a change."}], "members": [{"member": "n = 0", "r²SCAN+rVV10": 21.0, "PBEsol": 19.3, "LDA": 22.4}, {"member": "n = 1 in 16 formula units, Ti₁₅AlLiO₃₂", "r²SCAN+rVV10": 22.0, "PBEsol": 20.1, "LDA": 23.6}, {"member": "n = 1 in 8 formula units, Ti₇AlLiO₁₆", "note": "As the cell repeats, its added Al and Li atoms form endless rows of sites under 4 Å apart.", "r²SCAN+rVV10": 20.8, "PBEsol": 18.7, "LDA": 22.5}, {"member": "n = 2 in 8 formula units, Ti₆Al₂Li₂O₁₆", "note": "As the cell repeats, its added Al and Li atoms form endless sheets of sites under 4 Å apart.", "r²SCAN+rVV10": 15.5, "PBEsol": 10.3, "LDA": 19.9}], "agreement": {"margin": 0.4, "all methods": {"on_each_member's_sign": {"agree": 4, "disagree": 0}, "on_each_pair's_order": {"agree": 5, "disagree": 0, "too_close_to_tell": 1}}, "PBEsol against r²SCAN+rVV10": {"on_each_member's_sign": {"agree": 4, "disagree": 0}, "on_each_pair's_order": {"agree": 5, "disagree": 0, "too_close_to_tell": 1}, "mean_difference": -2.72, "mean_absolute_difference_as_percent_of_the_mean_size": 13.7, "mean_absolute_difference_in_changes_between_members_as_percent_of_their_mean_size": 54.3}, "LDA against r²SCAN+rVV10": {"on_each_member's_sign": {"agree": 4, "disagree": 0}, "on_each_pair's_order": {"agree": 5, "disagree": 0, "too_close_to_tell": 1}, "mean_difference": 2.27, "mean_absolute_difference_as_percent_of_the_mean_size": 11.5, "mean_absolute_difference_in_changes_between_members_as_percent_of_their_mean_size": 46.2}}}, {"quantity": "the permittivity between fields of ±1 MV/cm along the most polarisable axis", "methods_and_checks": [{"for": ["n = 0"], "about": "DFT in VASP at 0 K, in small ordered cells, from structures that the learned potential PET-MAD proposed. Each functional has its own relaxations. Of the checks against measurements that bear on such cells, r²SCAN+rVV10 passed none and missed 1, as the members' records say."}, {"for": ["n = 1 in 16 formula units, Ti₁₅AlLiO₃₂", "n = 1 in 8 formula units, Ti₇AlLiO₁₆", "n = 2 in 8 formula units, Ti₆Al₂Li₂O₁₆"], "about": "DFT in VASP at 0 K, in small ordered cells, from structures that the learned potential PET-MAD proposed. Each functional has its own relaxations. Of the checks against measurements that bear on such cells, r²SCAN+rVV10 passed none and missed 1, as the members' records say. A doped cell is one arrangement in one shape of cell, either of which can decide the sign of a change."}], "members": [{"member": "n = 0", "r²SCAN+rVV10": 57.3, "PBEsol": 62.6, "LDA": 53.1}, {"member": "n = 1 in 16 formula units, Ti₁₅AlLiO₃₂", "r²SCAN+rVV10": 53.8, "PBEsol": 59.3, "LDA": 49.3}, {"member": "n = 1 in 8 formula units, Ti₇AlLiO₁₆", "note": "As the cell repeats, its added Al and Li atoms form endless rows of sites under 4 Å apart.", "r²SCAN+rVV10": 55.4, "PBEsol": 62.5, "LDA": 50.4}, {"member": "n = 2 in 8 formula units, Ti₆Al₂Li₂O₁₆", "note": "As the cell repeats, its added Al and Li atoms form endless sheets of sites under 4 Å apart.", "r²SCAN+rVV10": 69.3, "PBEsol": 79.2, "LDA": 59.3}], "agreement": {"margin": 1.8, "all methods": {"on_each_member's_sign": {"agree": 4, "disagree": 0}, "on_each_pair's_order": {"agree": 4, "disagree": 0, "too_close_to_tell": 2}}, "PBEsol against r²SCAN+rVV10": {"on_each_member's_sign": {"agree": 4, "disagree": 0}, "on_each_pair's_order": {"agree": 4, "disagree": 0, "too_close_to_tell": 2}, "mean_difference": 6.95, "mean_absolute_difference_as_percent_of_the_mean_size": 11.8, "mean_absolute_difference_in_changes_between_members_as_percent_of_their_mean_size": 31.8}, "LDA against r²SCAN+rVV10": {"on_each_member's_sign": {"agree": 4, "disagree": 0}, "on_each_pair's_order": {"agree": 5, "disagree": 0, "too_close_to_tell": 1}, "mean_difference": -5.92, "mean_absolute_difference_as_percent_of_the_mean_size": 10.1, "mean_absolute_difference_in_changes_between_members_as_percent_of_their_mean_size": 37.0}}}, {"quantity": "the gap, in eV", "methods_and_checks": [{"for": ["n = 0"], "about": "DFT in VASP at 0 K, in small ordered cells, from structures that the learned potential PET-MAD proposed. Each functional has its own relaxations, but for the hybrids and any G₀W₀, which are on the r²SCAN+rVV10 structures. Of the checks against measurements that bear on such cells, HSE06 passed 1 and missed none, as the members' records say."}, {"for": ["n = 1 in 16 formula units, Ti₁₅AlLiO₃₂", "n = 1 in 8 formula units, Ti₇AlLiO₁₆", "n = 2 in 8 formula units, Ti₆Al₂Li₂O₁₆"], "about": "DFT in VASP at 0 K, in small ordered cells, from structures that the learned potential PET-MAD proposed. Each functional has its own relaxations, but for the hybrids and any G₀W₀, which are on the r²SCAN+rVV10 structures. Of the checks against measurements that bear on such cells, HSE06 passed 1 and missed none, as the members' records say. A doped cell is one arrangement in one shape of cell, either of which can decide the sign of a change."}], "members": [{"member": "n = 0", "r²SCAN+rVV10": 2.55, "PBEsol": 2.14, "LDA": 2.11, "HSE06": 3.69, "dielectric-dependent hybrid": 3.5, "G₀W₀": 3.91}, {"member": "n = 1 in 16 formula units, Ti₁₅AlLiO₃₂", "r²SCAN+rVV10": 2.53, "PBEsol": 2.13, "LDA": 2.1, "HSE06": 3.68, "dielectric-dependent hybrid": 3.56}, {"member": "n = 1 in 8 formula units, Ti₇AlLiO₁₆", "note": "As the cell repeats, its added Al and Li atoms form endless rows of sites under 4 Å apart.", "r²SCAN+rVV10": 2.46, "PBEsol": 2.06, "LDA": 2.03, "HSE06": 3.61, "dielectric-dependent hybrid": 3.53}, {"member": "n = 2 in 8 formula units, Ti₆Al₂Li₂O₁₆", "note": "As the cell repeats, its added Al and Li atoms form endless sheets of sites under 4 Å apart.", "r²SCAN+rVV10": 2.32, "PBEsol": 1.94, "LDA": 1.91, "HSE06": 3.47, "dielectric-dependent hybrid": 3.49}], "agreement": {"margin": 0.02, "all methods": {"on_each_member's_sign": {"agree": 4, "disagree": 0}, "on_each_pair's_order": {"agree": 3, "disagree": 1, "too_close_to_tell": 2}}, "PBEsol against r²SCAN+rVV10": {"on_each_member's_sign": {"agree": 4, "disagree": 0}, "on_each_pair's_order": {"agree": 5, "disagree": 0, "too_close_to_tell": 1}, "mean_difference": -0.397, "mean_absolute_difference_as_percent_of_the_mean_size": 16.1, "mean_absolute_difference_in_changes_between_members_as_percent_of_their_mean_size": 11.8}, "LDA against r²SCAN+rVV10": {"on_each_member's_sign": {"agree": 4, "disagree": 0}, "on_each_pair's_order": {"agree": 5, "disagree": 0, "too_close_to_tell": 1}, "mean_difference": -0.427, "mean_absolute_difference_as_percent_of_the_mean_size": 17.3, "mean_absolute_difference_in_changes_between_members_as_percent_of_their_mean_size": 11.8}, "HSE06 against r²SCAN+rVV10": {"on_each_member's_sign": {"agree": 4, "disagree": 0}, "on_each_pair's_order": {"agree": 5, "disagree": 0, "too_close_to_tell": 1}, "mean_difference": 1.15, "mean_absolute_difference_as_percent_of_the_mean_size": 46.6, "mean_absolute_difference_in_changes_between_members_as_percent_of_their_mean_size": 3.9}, "dielectric-dependent hybrid against r²SCAN+rVV10": {"on_each_member's_sign": {"agree": 4, "disagree": 0}, "on_each_pair's_order": {"agree": 3, "disagree": 1, "too_close_to_tell": 2}, "mean_difference": 1.06, "mean_absolute_difference_as_percent_of_the_mean_size": 42.8, "mean_absolute_difference_in_changes_between_members_as_percent_of_their_mean_size": 92.1}}}]}